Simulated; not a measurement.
{"material": "amorphous Ga₂O₃", "defect": "Cl in place of O", "method": "These results are calculated by density functional theory, in the hybrid HSE06 unless a key names another functional. The film is modelled by 6 periodic cells, with no surface, which were chosen from 8 for a low energy and a wide gap. First the learned potential PET-MAD-S 1.6 quenched them from the melt at about 50 K/ps, with springs to keep hot anions from pairing. r²SCAN then aged each by keeping whichever of over 100 local disturbances lowered it, and r²SCAN+rVV10 relaxed it to zero stress. Plain r²SCAN then relaxed its atoms once more. Each site is a random O atom of a cell. The film only relaxes about the defect, and isn't melted or annealed with it, so an impurity that was there during growth may be bonded otherwise. Our plane-wave PAW DFT code relaxed each charge at fixed volume and spin, first in r²SCAN (500 eV) from distorted starts and from the neighbouring charges' structures, and then in HSE06 (450 eV) from the best of those, at the k-point (¼, ¼, ¼), with Γ too for the band edges. Spin–orbit coupling and zero-point motion are left out. Charged cells have Kumagai and Oba's correction, and vertical levels that of Gake et al., both in our own code, with the film's dielectric constants from perturbation theory in r²SCAN, at Γ in one to three of its cells.", "known_error": "In our tests, mostly on vacancies, H and main-group guests in oxides and nitrides, a site's thermodynamic level in HSE06 moved by 0.05 eV in VASP at the same structures (root mean square), by 0.2 in a cell four times as large, and by 0.2 with 60% more starts, which moved a mean of six sites by 0.1. Most hardly moved, and a few by 1 eV or more. Those starts moved HSE06's vertical levels by 0.4 eV, and formation energies in both HSE06 and r²SCAN by 0.2, apart from two sites in Si₃N₄. Where we compared them, HSE06's gaps of such cells lay from about 1.5 eV under measured ones (SiO₂ and AlN) to about 1 over (Nb₂O₅), so whether a level near an edge is in a real film's gap isn't settled.", "check_against_measurements": "In HSE06, eleven vertical levels in amorphous oxides were 0.9 eV from measured absorption, photoemission and detrapping energies (root mean square), which misses our bar of 0.6, though an absorption also has the attraction that these leave out. The error in a change was 1.2 eV, against 2.1 for predicting none. HSE06's thermodynamic levels in two silicate glasses failed against redox potentials in melts: under 80% of pairs were in order, and changes were worse than predicting none. A melt compensates each charge and these cells don't, and the errors follow the defect's charge, by about 1 eV for each unit.", "definitions": "A level is the Fermi level at which two relaxed charges are equal in energy, whatever barrier lies between them. A vertical level keeps the atoms of its first charge, and has no attraction between electron and hole. Each method's edges are its own highest filled and lowest empty levels of the same cell with nothing added. They can be tail states, and they and the film's own traps can lie on the miscoordinated atoms that a fast quench leaves. U is the level at which a charge gains an electron less that at which it loses one. It is given only at sites where every carrier is on or beside the defect, so its mean needn't be the difference of the mean levels. A carrier counts as spread if under about half of it lies in a sphere of 15 atoms' volume. So small a cell can't hold a shallow, hydrogen-like state. A state with no unpaired electron is spin-restricted. Each method has its own state of each charge, which is the lowest that it found, except that one with a spread carrier has to be 0.7 eV lower to count, and one with a carrier trapped elsewhere 0.5 eV. Charges that weren't tried can be lower, as the film itself can trap further carriers. A bond is any contact within 0.45 Å of the covalent radii's sum that no third atom bridges at over 80°. Formation energies have the Fermi level at the method's own valence edge, and exchange atoms with Cl₂ molecules and O₂ molecules. They leave out what the glass itself gained, where undoing the defect shows a gain. An atom's spin or share is that in its Voronoi cell.", "charges_tried": ["+1", "0", "−1"], "site": "4 of 6", "place_angstrom": [0.05, 3.09, 6.8], "bonds_of_the_O_that_was_there_in_r2scan": "Ga at 1.88, Ga at 1.89, Ga at 1.97 Å", "the_host_cells_atoms_by_number_of_bonds_in_r2scan": {"Ga": {"4": 15, "5": 23, "6": 4}, "O": {"3": 53, "4": 10}}, "structure_before_relaxing_made_from_the_r2scan_host": {"lattice_angstrom": [[10.569, -0.073, -0.268], [-0.071, 10.594, 0.08], [-0.266, 0.076, 10.57]], "positions_angstrom": {"Ga1": [5.75, 8.42, 4.75], "Ga2": [0.6, 3.63, 4.98], "Ga3": [1.84, 9.27, 3.07], "Ga4": [3.6, 7.51, 6.93], "Ga5": [6.19, 9.57, 7.2], "Ga6": [1.08, 9.78, 0.24], "Ga7": [9.38, 9.26, 2.07], "Ga8": [5.06, 2.81, 3.34], "Ga9": [3.12, 1.49, 0.92], "Ga10": [7.86, 6.61, 6.37], "Ga11": [5.91, 2.19, 6.37], "Ga12": [7.28, 0.48, 4.23], "Ga13": [10.01, 6.97, 4.43], "Ga14": [1.47, 3.83, 9.96], "Ga15": [7.93, 7.07, 0.19], "Ga16": [7.8, 3.69, 4.24], "Ga17": [5.35, 0.47, 9.79], "Ga18": [3.54, 5.74, 9.87], "Ga19": [9.54, 4.31, 1.7], "Ga20": [6.12, 4.52, 1.06], "Ga21": [9.98, 2.07, 9.99], "Ga22": [9.15, 9.82, 6.56], "Ga23": [0.94, 1.61, 7.55], "Ga24": [0.95, 8.21, 8.66], "Ga25": [3.84, 2.69, 8.31], "Ga26": [8.58, 10.05, 9.67], "Ga27": [7.16, 2.46, 9.34], "Ga28": [0.76, 6.53, 0.89], "Ga29": [4.34, 7.13, 2.34], "Ga30": [9.33, 5.62, 9.03], "Ga31": [4.71, 10.16, 2.38], "Ga32": [2.49, 4.43, 2.23], "Ga33": [7.83, 1.65, 1.48], "Ga34": [2.11, 6.01, 4.49], "Ga35": [7.45, 6.41, 3.06], "Ga36": [10.12, 1.03, 3.78], "Ga37": [4.97, 4.96, 5.73], "Ga38": [6.31, 5.44, 8.51], "Ga39": [8.95, 3.47, 7.28], "Ga40": [2.84, 1.27, 5.24], "Ga41": [1.12, 9.18, 5.79], "Ga42": [4.0, 8.6, 9.93], "O43": [0.43, -0.04, 6.88], "O44": [8.92, 7.64, 2.99], "O45": [-0.41, 0.32, 0.46], "O46": [7.54, 6.81, 8.97], "O47": [5.89, 4.25, 4.35], "O48": [6.12, 6.02, 6.78], "O49": [4.56, 4.07, 2.01], "O50": [2.29, 5.37, 0.38], "O51": [9.59, 3.0, 3.75], "O52": [5.73, 6.98, 3.63], "O53": [3.86, 1.63, 9.93], "O54": [7.19, 0.71, 10.33], "O55": [4.38, 1.34, 2.3], "O56": [2.17, 10.56, 1.52], "O57": [2.04, 2.95, 1.13], "O58": [0.43, 5.53, 5.16], "O59": [4.7, 8.76, 6.19], "O60": [2.31, 4.08, 4.12], "O61": [7.86, 4.58, 2.51], "O62": [4.3, 7.1, 0.54], "O63": [6.68, 6.37, 1.3], "O64": [6.91, 2.1, 3.29], "O65": [10.26, 9.3, 9.02], "O66": [3.53, 6.12, 5.72], "O67": [3.68, 8.76, 2.95], "O68": [2.22, 9.07, 9.74], "O69": [0.75, 8.31, 1.51], "O70": [6.37, 0.44, 5.93], "O71": [5.17, 9.58, 8.74], "O72": [8.52, 0.3, 2.54], "O73": [7.92, 9.82, 7.95], "O74": [8.43, 8.77, 0.51], "O75": [5.74, 1.76, 8.3], "O76": [0.14, 10.06, 3.44], "O77": [9.33, 5.82, 0.39], "O78": [2.75, 1.69, 7.1], "O79": [1.07, 1.89, 9.39], "O80": [8.8, 1.91, 8.52], "O81": [5.22, 4.94, 9.88], "O82": [4.89, 3.67, 7.04], "O83": [0.3, 6.75, 9.53], "O84": [6.77, 2.88, 0.52], "O85": [4.49, 2.01, 4.93], "O86": [3.97, 7.07, 8.64], "O87": [7.25, 8.35, 5.93], "O88": [1.87, 8.08, 7.09], "O89": [2.86, 4.19, 8.85], "O90": [5.04, 9.78, 0.63], "O91": [2.44, 10.11, 4.85], "O92": [8.91, 0.4, 5.08], "O93": [0.57, 5.19, 2.26], "O94": [6.11, 9.78, 3.55], "O95": [9.38, 2.64, 0.97], "O96": [9.92, 8.24, 5.85], "O97": [7.6, 4.12, 8.68], "O98": [9.11, 5.48, 7.18], "O99": [8.26, 5.86, 4.7], "O100": [1.15, 1.82, 4.69], "O101": [10.25, 3.99, 9.39], "O102": [7.62, 3.04, 6.01], "O103": [1.25, 7.81, 4.33], "O104": [2.91, 6.18, 2.83], "Cl105": [0.05, 3.09, 6.8]}}, "gap_in_hse06_ev": 3.67, "gap_in_r2scan_ev": 2.52, "levels": [{"charges": "+1/0", "above_valence_edge_in_hse06_ev": null, "below_conduction_edge_in_hse06_ev": null, "notes_on_hse06": ["Here there is no value, as a carrier is spread over the cell at charge 0."]}, {"charges": "0/−1", "above_valence_edge_in_hse06_ev": null, "below_conduction_edge_in_hse06_ev": null, "notes_on_hse06": ["Here there is no value, as a carrier is spread over the cell at charge 0."]}, {"charges": "+1/−1", "above_valence_edge_in_hse06_ev": 4.09, "below_conduction_edge_in_hse06_ev": -0.41, "above_valence_edge_in_r2scan_ev": 3.22, "notes_on_hse06": ["Here it lies above the conduction edge, so charge −1 is at best metastable.", "Here a carrier lies mainly on the film's atoms beyond the defect's first neighbours at charge −1, in a trap that the film has anyway or that the defect made."]}], "states_in_hse06": [{"charge": "+1", "unpaired_electrons": 0, "lowest_of_the_charges_tried_at_fermi_levels": "throughout the gap", "formation_energy_in_hse06_ev": -1.74, "formation_energy_in_r2scan_ev": -0.96, "correction_included_in_hse06_ev": 0.19, "bonds_of_the_added_Cl": "Ga at 2.31, Ga at 2.39 Å", "unpaired_electrons_tried_in_either_method": [0], "starts": {"HSE06": 1, "r²SCAN": 8}, "largest_force_ev_per_angstrom": 0.03, "relaxed_positions_of_atoms_that_moved_over_0.15_angstrom": {"Ga2": [0.65, 3.66, 4.66], "Ga5": [6.1, 9.73, 7.14], "Ga6": [1.13, 9.91, 0.47], "Ga7": [9.24, 9.25, 2.19], "Ga9": [3.28, 1.49, 1.03], "Ga14": [1.55, 3.67, 10.05], "Ga15": [7.76, 7.11, 0.3], "Ga19": [9.47, 4.4, 1.34], "Ga22": [9.09, 9.67, 6.69], "Ga23": [1.51, 0.66, 8.2], "Ga24": [0.72, 8.32, 8.62], "Ga26": [8.44, 9.9, 9.57], "Ga27": [7.03, 2.58, 9.35], "Ga28": [1.31, 6.6, 1.11], "Ga30": [9.74, 5.72, 9.13], "Ga31": [4.94, 10.06, 2.31], "Ga32": [2.74, 4.37, 2.19], "Ga35": [7.39, 6.33, 3.17], "Ga38": [6.09, 5.67, 8.55], "Ga39": [8.64, 3.7, 7.36], "Ga42": [4.86, 8.24, 9.81], "O43": [0.46, -0.2, 6.95], "O45": [-0.41, 0.19, 0.08], "O46": [6.52, 7.36, 9.34], "O50": [2.43, 5.21, 0.43], "O55": [4.66, 1.25, 2.22], "O56": [2.28, 10.62, 1.67], "O57": [2.13, 2.87, 1.23], "O58": [0.45, 5.52, 4.99], "O60": [2.35, 4.15, 3.99], "O62": [4.1, 7.19, 0.42], "O63": [6.48, 6.41, 1.46], "O65": [9.51, 8.67, 8.39], "O68": [1.67, 9.72, 9.4], "O69": [1.03, 8.37, 1.52], "O70": [6.27, 0.52, 5.82], "O71": [5.0, 9.67, 8.63], "O73": [7.72, 10.25, 7.92], "O77": [8.88, 5.71, 0.05], "O78": [2.89, 1.42, 7.23], "O80": [8.68, 2.2, 8.55], "O83": [0.61, 6.88, 9.77], "O86": [4.08, 6.9, 8.5], "O90": [5.34, 9.59, 0.59], "O93": [0.39, 5.36, 2.13], "O94": [6.26, 9.69, 3.56], "O96": [9.88, 8.19, 5.68], "O97": [7.28, 4.26, 8.59], "O98": [9.04, 5.7, 7.44], "O101": [10.35, 4.06, 9.66], "O104": [2.86, 6.26, 2.65], "Cl105": [0.25, 3.4, 7.0]}}, {"charge": "0", "unpaired_electrons": 1, "carriers": "some spread over the cell", "bonds_of_the_added_Cl": "Ga at 2.32, Ga at 2.37 Å", "atoms_with_most_spin": [{"atom": "Ga29", "spin": 0.03, "from_the_added_atom_angstrom": 7.4, "bonds": "O at 1.85, O at 1.87, O at 1.88, O at 1.96, O at 2.33 Å"}], "other_minima": [{"uncorrected_energy_over_this_in_hse06_ev": 0.35, "unpaired_electrons": 1, "carriers": "some trapped elsewhere in the film"}], "unpaired_electrons_tried_in_either_method": [1], "starts": {"HSE06": 4, "r²SCAN": 21}, "largest_force_ev_per_angstrom": 0.012, "relaxed_positions_of_atoms_that_moved_over_0.15_angstrom": {"Ga2": [0.66, 3.65, 4.69], "Ga5": [6.11, 9.75, 7.15], "Ga6": [1.13, 9.91, 0.47], "Ga7": [9.23, 9.25, 2.19], "Ga9": [3.28, 1.5, 1.04], "Ga10": [7.91, 6.75, 6.41], "Ga14": [1.55, 3.66, 10.04], "Ga15": [7.76, 7.08, 0.32], "Ga18": [3.43, 5.72, 9.74], "Ga19": [9.5, 4.4, 1.36], "Ga22": [9.09, 9.68, 6.7], "Ga23": [1.53, 0.66, 8.2], "Ga24": [0.73, 8.32, 8.61], "Ga26": [8.44, 9.88, 9.58], "Ga27": [7.03, 2.59, 9.37], "Ga28": [1.34, 6.6, 1.11], "Ga30": [9.76, 5.73, 9.15], "Ga31": [4.94, 10.05, 2.32], "Ga32": [2.65, 4.36, 2.19], "Ga35": [7.39, 6.3, 3.19], "Ga38": [6.07, 5.66, 8.54], "Ga39": [8.64, 3.73, 7.38], "Ga42": [4.86, 8.25, 9.81], "O43": [0.47, -0.19, 6.96], "O45": [-0.41, 0.18, 0.09], "O46": [6.51, 7.34, 9.35], "O50": [2.44, 5.18, 0.41], "O51": [9.61, 2.84, 3.82], "O55": [4.66, 1.25, 2.24], "O56": [2.28, 10.62, 1.67], "O58": [0.44, 5.52, 4.97], "O61": [8.04, 4.62, 2.55], "O62": [4.1, 7.18, 0.41], "O63": [6.47, 6.33, 1.46], "O65": [9.52, 8.66, 8.39], "O68": [1.68, 9.72, 9.41], "O69": [1.02, 8.37, 1.52], "O70": [6.29, 0.54, 5.82], "O71": [5.01, 9.69, 8.64], "O73": [7.73, 10.26, 7.94], "O77": [8.95, 5.74, 0.09], "O78": [2.91, 1.42, 7.24], "O80": [8.67, 2.21, 8.55], "O81": [5.07, 4.89, 9.9], "O82": [4.81, 3.74, 6.93], "O83": [0.65, 6.87, 9.76], "O86": [4.07, 6.92, 8.48], "O87": [7.26, 8.48, 6.04], "O90": [5.33, 9.59, 0.59], "O93": [0.49, 5.27, 2.1], "O94": [6.26, 9.69, 3.57], "O96": [9.88, 8.21, 5.69], "O97": [7.28, 4.28, 8.62], "O98": [9.05, 5.71, 7.46], "O101": [10.35, 4.05, 9.64], "O104": [2.84, 6.27, 2.63], "Cl105": [0.26, 3.38, 7.0]}}, {"charge": "−1", "unpaired_electrons": 0, "carriers": "some trapped elsewhere in the film", "formation_energy_in_hse06_ev": 6.44, "formation_energy_in_r2scan_ev": 5.49, "correction_included_in_hse06_ev": 0.12, "bonds_of_the_added_Cl": "Ga at 2.27, Ga at 2.64 Å", "shortest_new_or_shortened_unbridged_contacts_between_the_films_cations": ["Ga30–Ga39 at 2.41 Å"], "trapped_pairs": [{"what": "a pair of electrons", "mainly_on": [{"atom": "Ga39", "share": 0.25, "from_the_added_atom_angstrom": 2.6, "bonds": "O at 1.90, O at 1.97, O at 1.97, Ga at 2.41, Cl at 2.64 Å"}, {"atom": "Ga30", "share": 0.2, "from_the_added_atom_angstrom": 3.6, "bonds": "O at 1.93, O at 1.94, O at 2.02, O at 2.06, Ga at 2.41 Å"}, {"atom": "O98", "share": 0.12, "from_the_added_atom_angstrom": 4.8, "bonds": "Ga at 1.79, Ga at 1.93, Ga at 2.03 Å"}, {"atom": "Cl105", "share": 0.11}]}], "unpaired_electrons_tried_in_either_method": [0, 2], "starts": {"HSE06": 1, "r²SCAN": 33}, "largest_force_ev_per_angstrom": 0.038, "relaxed_positions_of_atoms_that_moved_over_0.15_angstrom": {"Ga1": [5.52, 8.51, 4.7], "Ga2": [0.7, 3.61, 4.72], "Ga5": [6.07, 9.76, 7.11], "Ga6": [1.16, 9.92, 0.43], "Ga7": [9.23, 9.24, 2.19], "Ga9": [3.28, 1.52, 1.0], "Ga10": [7.65, 6.95, 6.37], "Ga14": [1.6, 3.69, 10.08], "Ga15": [7.8, 7.08, 0.27], "Ga16": [7.93, 3.57, 4.21], "Ga19": [9.51, 4.41, 1.28], "Ga22": [9.19, 9.82, 6.77], "Ga23": [1.59, 0.65, 8.2], "Ga24": [0.77, 8.26, 8.65], "Ga26": [8.47, 9.97, 9.61], "Ga28": [1.13, 6.57, 0.91], "Ga30": [9.57, 5.48, 8.79], "Ga31": [4.84, 10.11, 2.29], "Ga32": [2.74, 4.44, 2.2], "Ga35": [7.41, 6.31, 3.23], "Ga36": [10.2, 0.95, 3.88], "Ga38": [6.47, 5.82, 8.56], "Ga39": [8.81, 3.67, 7.4], "Ga42": [4.74, 8.32, 9.85], "O45": [-0.38, 0.22, 0.23], "O46": [6.37, 7.5, 9.49], "O48": [5.92, 6.22, 6.8], "O50": [2.45, 5.28, 0.41], "O51": [9.64, 2.81, 3.9], "O55": [4.68, 1.32, 2.17], "O56": [2.34, 10.59, 1.65], "O57": [2.19, 2.92, 1.26], "O58": [0.38, 5.5, 5.01], "O59": [4.53, 8.84, 6.17], "O60": [2.34, 4.16, 4.0], "O61": [8.09, 4.62, 2.63], "O63": [6.59, 6.35, 1.51], "O65": [9.75, 9.06, 8.47], "O67": [3.81, 8.77, 3.03], "O68": [1.77, 9.69, 9.4], "O69": [1.09, 8.34, 1.43], "O70": [6.27, 0.57, 5.81], "O71": [4.99, 9.73, 8.61], "O73": [7.7, 10.18, 7.93], "O77": [8.82, 5.6, -0.04], "O78": [3.02, 1.33, 7.23], "O79": [1.15, 1.82, 9.57], "O80": [8.77, 2.13, 8.62], "O82": [4.76, 3.64, 6.87], "O86": [3.75, 7.14, 8.65], "O87": [7.06, 8.61, 5.86], "O88": [1.74, 8.0, 7.11], "O90": [5.22, 9.68, 0.57], "O93": [0.39, 5.41, 2.11], "O95": [9.42, 2.55, 1.09], "O97": [7.2, 4.15, 8.43], "O98": [8.23, 6.65, 8.03], "O99": [8.25, 6.01, 4.92], "O100": [1.29, 1.79, 4.48], "O101": [10.4, 3.98, 9.94], "Cl105": [0.73, 3.25, 6.96]}}]}